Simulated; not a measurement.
{"formula": "SrZnAsF", "space_group": "P4/nmm", "property": "point defect", "of": {"defect": "O on F's site"}, "method": {"name": "HSE06 supercell at one k-point, with the atoms held where r²SCAN left them after a search in PBEsol, and corrected for its size", "program": "VASP 6.6.1, with our DFT code for the band gap and the permittivities, and pydefect 0.10.1 for the correction", "known_error": "Only two deep acceptors' levels were checked, which were 0.06 and 0.13 eV deeper than measured."}, "notes": ["Charges from +1 to −1 were calculated, in a supercell of 64 atoms whose images lie 11.6 Å apart. There, at one mean-value k-point, away from Γ, VASP relaxed eight defect structures with PBEsol, and then, with r²SCAN, the best at each charge that the defect held. A relaxation stops, often at its first step in the second functional, once it is predicted to gain under 4 meV more in the first or 8 meV in the second, and that gain is counted. One that runs out of steps may have up to 50 meV left. The size correction (after Kumagai and Oba) uses a static permittivity of 13.1 to 17.0 by axis.", "Only the nearest neighbours are listed, so longer bonds may be left out.", "A shallow level's depth isn't the hybrid's own, since the model takes its mass and permittivity from the study in r²SCAN."], "caution": "Some of these results are doubtful; see the notes after them.", "structure": {"origin_choice": 2, "cell": {"a": 4.099, "c": 9.124}, "sites": [["Sr", "2c", 0.25, 0.25, 0.3468], ["Zn", "2a", 0.75, 0.25, 0], ["As", "2c", 0.25, 0.25, 0.8318], ["F", "2b", 0.75, 0.25, 0.5]], "relaxed_in": "r²SCAN", "starting_structure": "a calculated one from the Materials Project"}, "values": {"host_band_gap_eV": 1.5, "stable_charges": [0, -1], "transition_levels": [{"charges": "0/-1", "above_valence_band_eV": 0.04, "below_conduction_band_eV": 1.46, "kind": "shallow acceptor"}]}, "ground_state": {"method": "r²SCAN", "program": "our DFT code", "energy_above_hull_meV_per_atom": 0, "magnetic_order": "none"}, "notes_on_the_results": {"notes": ["VASP then ran HSE06 on two of the defect's structures and on the perfect cell, with the atoms held. Those are the states that were stable in r²SCAN or might become so, and the hybrid hasn't tested any other charge. The valence-band top is the perfect cell's highest level, moved by r²SCAN's step from its k-point to the true top, and the gap of 1.5 eV is HSE06's by our DFT code.", "As the Fermi level rises through the gap, the defect's charge goes from 0 to −1. (0/−1) is shallow: no deeper state of its hole was found, and a hydrogen-like model with a calculated band mass of 0.73 free-electron masses binds it by roughly 0.04 eV. No positive state was found to be stable in the gap.", "Counting from the valence-band top, the study from r²SCAN's energies, in the same gap, has (0/−1) shallow, about 0.04 eV from the valence-band top by a hydrogen-like model.", "At a charge of −1, it has 4 Sr at 2.34 Å and 4 F at 2.99 Å, where F had 4 Sr at 2.48 Å and 4 F at 2.90 Å.", "In HSE06 some of the charge is in a band at a charge of 0, so that state is left out.", "These further numbers aren't settled. A state at a charge of 0 isn't counted, since some of the charge is in a band. If it is counted, then by HSE06's own states, at 0 and −1, (0/−1) lies 0.22 eV above the valence-band top. The energy of so spread a hole depends on the cell. At its one k-point, the perfect crystal's highest filled level lies 0.03 eV below the valence-band top, and the hole gains up to 0.11 eV by exchange with itself.", "The remaining notes are on the crystal's structure and ground state.", "At its size, the gap in r²SCAN is typically 20 to 40% too narrow, by our tests, and can be under half the real one."]}, "run_times": {"this_property": ["Our DFT code, r²SCAN single point (8 atoms, 64 k-points): 6 s on 4 vCPUs (AMD EPYC).", "Our DFT code, HSE06 single point (8 atoms, 147 k-points): 24 s on 16 vCPUs (AMD EPYC).", "Our DFT code, r²SCAN single point with band energies (8 atoms, 128 k-points, bands at 4 k-points): 12 s on 4 vCPUs (Intel Xeon).", "Our DFT code, r²SCAN DFPT Γ-point phonons, permittivity and Born charges with their ground state (8 atoms, 144 k-points, 1,152-point k-mesh for the density and further k-points of its own for the field's response): 74 s on 16 vCPUs (AMD EPYC).", "pydefect, finite-size charge corrections, 8 runs: 2 to 3 s each on 4 vCPUs (Intel Xeon), summing to 17 s.", "Its runs, timed or not, include those on the perfect crystal, and the semilocal search for the defect's structures."]}}